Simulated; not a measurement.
{"series": "Knocking Ga, kicked with any ligands of its own, off bare amorphous InGaZnO₄, along the normal, after a modification (4 in the cell, or 3.4 per nm²)", "what_changes": "the modifier, and with it the site", "about": "These values are gathered from the members' own records, and the series may have further members that aren't given here. A pair of members is compared in the methods that have both. The methods disagree on it if two put it in opposite orders, each by more than any stated margin, and it's otherwise too close to tell if one is within that margin. Signs are counted likewise. A percentage is null where the mean size is within the margin. Agreement between methods doesn't show that they're right.", "quantities": [{"quantity": "the least kick that takes it off, in eV", "methods_and_checks": ["Molecular dynamics in r²SCAN in VASP, on few k-points, with each threshold found to within 3%. Where surfaces are compared, each has one site, chosen for its few bonds to the host, and beside a foreign atom if any is. It needn't be the easiest site. A group's atoms all get the same velocity, and the threshold for a recoil of just one of them could be quite different. A sample was searched again in other functionals. Three thresholds in r²SCAN were checked against electron-beam damage. A threshold's largest part is the energy to free an atom, which was checked by 24 elements' cohesive energies, without zero-point or spin–orbit terms. In r²SCAN those are a mean of 0.36 eV (6%) off, and the differences between elements 0.51 eV (25%), of which 94% have the right sign. The three thresholds meet the marks that were set beforehand, and those differences miss theirs, of 20%. Neither check has a surface of this sort, so it's unchecked."], "members": [{"member": "O replaced by 2 Br: GaBr from atom 84, with 3 bonds to Br and O", "note": "A weaker kick tears the group apart, so this doesn't show how strongly its leading atom is held. It probably has to squeeze past another atom. Its own record lists doubts.", "r²SCAN": 17.6}, {"member": "O replaced by 2 Cl: GaCl₂ from atom 85, with 2 bonds to O", "note": "GaCl₂O leaves. Its own record lists doubts.", "r²SCAN": 14.0}]}, {"quantity": "the frozen removal energy, in eV", "methods_and_checks": ["In VASP, on few k-points. The energy to take the kicked atoms far away with every atom frozen, theirs and the slab's, as single points on the r²SCAN structure. The slab and the free atoms are each neutral, and each the lowest that a few starting spins led to. The other methods start from r²SCAN's electronic states, and only rVV10 has long-range dispersion. Nothing relaxes, so it's more than a desorption energy. It can't be measured."], "members": [{"member": "O replaced by 2 Br: GaBr from atom 84, with 3 bonds to Br and O", "note": "Its own record lists doubts.", "r²SCAN": 7.21, "r²SCAN+rVV10": 7.62, "PBEsol": 6.95, "RPBE": 5.42, "HSE06": 7.22}, {"member": "O replaced by 2 Cl: GaCl₂ from atom 85, with 2 bonds to O", "note": "Its own record lists doubts.", "r²SCAN": 6.02, "r²SCAN+rVV10": 6.49, "PBEsol": 5.77, "RPBE": 4.32, "HSE06": 5.87}], "agreement": {"margin": 0.1, "all methods": {"on_each_member's_sign": {"agree": 2, "disagree": 0}, "on_each_pair's_order": {"agree": 1, "disagree": 0}}, "r²SCAN+rVV10 against r²SCAN": {"on_each_member's_sign": {"agree": 2, "disagree": 0}, "on_each_pair's_order": {"agree": 1, "disagree": 0}, "mean_difference": 0.44, "mean_absolute_difference_as_percent_of_the_mean_size": 6.7, "mean_absolute_difference_in_changes_between_members_as_percent_of_their_mean_size": 5.0}, "PBEsol against r²SCAN": {"on_each_member's_sign": {"agree": 2, "disagree": 0}, "on_each_pair's_order": {"agree": 1, "disagree": 0}, "mean_difference": -0.255, "mean_absolute_difference_as_percent_of_the_mean_size": 3.9, "mean_absolute_difference_in_changes_between_members_as_percent_of_their_mean_size": 0.8}, "RPBE against r²SCAN": {"on_each_member's_sign": {"agree": 2, "disagree": 0}, "on_each_pair's_order": {"agree": 1, "disagree": 0}, "mean_difference": -1.74, "mean_absolute_difference_as_percent_of_the_mean_size": 26.4, "mean_absolute_difference_in_changes_between_members_as_percent_of_their_mean_size": 7.6}, "HSE06 against r²SCAN": {"on_each_member's_sign": {"agree": 2, "disagree": 0}, "on_each_pair's_order": {"agree": 1, "disagree": 0}, "mean_difference": -0.07, "mean_absolute_difference_as_percent_of_the_mean_size": 1.2, "mean_absolute_difference_in_changes_between_members_as_percent_of_their_mean_size": 13.4}}}]}